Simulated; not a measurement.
{"formula": "Sc2RuGe2", "space_group": "P4/mbm", "property": "Mössbauer parameters", "of": {"nucleus": "99Ru"}, "method": {"name": "r²SCAN", "program": "dft", "known_error": "In our tests its isomer shifts missed 11 measured ones by 0.06 mm/s on average, of a range of 1.9."}, "notes": ["The parameters are for atoms at rest. Velocities are for the γ ray of 89.4 keV. The coupling is eQVzz, for the excited level's tabulated quadrupole moment Q of +231 mb (Stone, IAEA, INDC(NDS)-0833, 2021).", "The isomer shift is against Ru metal, from the density at the nucleus by a straight line that is fitted to the measured shifts of 11 sites. Four of those are complex ions, which we calculated in salts of our own choice. We haven't compared this nucleus's calculated couplings with measured ones."], "caution": "The crystal's structure or ground state is in some doubt; see the notes after the results.", "values": {"sites": {"Ru": {"isomer_shift_mm_per_s": -0.44, "quadrupole_coupling_mm_per_s": 0.34, "Vzz_1e21_V_per_m2": 4.45, "asymmetry": 0, "Vzz_axis": "along c"}}}, "structure": {"cell": {"a": 6.567, "c": 3.997}, "sites": [["Sc", "4g", 0.1729, 0.6729, 0], ["Ru", "2b", 0, 0, 0.5], ["Ge", "4h", 0.3651, 0.8651, 0.5]], "relaxed_in": "r²SCAN", "starting_structure": "a calculated one from the Alexandria database"}, "ground_state": {"method": "r²SCAN", "program": "dft", "energy_above_hull_meV_per_atom": 20, "magnetic_order": "none"}, "notes_on_the_results": {"notes": ["By Löwdin's projections, Ru's d orbitals hold 7.49 electrons, and dxy + dx²−y² − (dxz + dyz)/2 − dz² is −0.28, with z along the axis of Vzz. These counts move charge from anions to cations, so they compare only between sites with like neighbours, and to about 0.03 electron. A positive imbalance makes Vzz more positive, but uneven p orbitals, which aren't counted, often outweigh it.", "The remaining notes are on the crystal's structure and ground state.", "Learned potentials relaxed some other structures of this formula and put them higher, and DFT didn't calculate them, so one may still be lower."]}, "run_times": {"this_property": ["r²SCAN single point with electric field gradients (10 atoms, 2,268 k-points): 14 s on 16 vCPUs (AMD EPYC).", "r²SCAN single point with electric field gradients (10 atoms, 1,078 k-points): 29 s on 4 vCPUs (AMD EPYC).", "r²SCAN single point (10 atoms, 504 k-points): 24 s on 4 vCPUs (AMD EPYC).", "Together these used 7.3 vCPU-minutes."]}}